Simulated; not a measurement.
{"formula": "La2TaNbN5", "space_group": "Cmc2_1", "property": "Bader charges", "method": {"name": "r²SCAN, with Bader's analysis of the density", "program": "our DFT code", "known_error": "In our tests on over 100 crystals, our DFT code's and VASP's mean charges of an element differed by 0.01 e in the median, and by about 0.3 e at most, in perchlorates, where our DFT code's match a calculation with all the electrons."}, "notes": ["Sites are numbered by element in the order of the structure's list, and are given only where an element's atoms differ by 0.05 e or more.", "A Bader charge is not an oxidation state: in a salt it's usually smaller, and in an alloy it also counts how the atoms share the space.", "Our own script averages the atoms' charges, and gives any maximum of the density on a bond between two like atoms of a non-metal or metalloid to those atoms.", "Electrons between the atoms, as in an electride, count as an atom's unless the density has a maximum there.", "The values leave out spin–orbit coupling."], "values": {"mean_charges_e": {"La": 1.84, "Ta": 2.33, "Nb": 2.26, "N": -1.65}, "charges_of_unlike_sites_e": {"N1": -1.62, "N2": -1.68, "N3": -1.72, "N4": -1.66, "N5": -1.59}, "mean_basin_volumes_Å3": {"La": 18.2, "Ta": 11.2, "Nb": 10.9, "N": 13.6}}, "structure": {"cell": {"a": 3.408, "b": 13.585, "c": 10.909}, "sites": [["La", "4a", 0, 0.1066, 0], ["La", "4a", 0, 0.147, 0.3987], ["Ta", "4a", 0, 0.2244, 0.6744], ["Nb", "4a", 0, 0.4662, 0.2298], ["N", "4a", 0, 0.0549, 0.6414], ["N", "4a", 0, 0.2784, 0.0485], ["N", "4a", 0, 0.316, 0.2969], ["N", "4a", 0, 0.3677, 0.6862], ["N", "4a", 0, 0.4921, 0.8974]], "relaxed_in": "r²SCAN", "starting_structure": "a calculated one from the Alexandria database"}, "ground_state": {"method": "r²SCAN", "program": "our DFT code", "energy_above_hull_meV_per_atom": 78, "magnetic_order": "none"}, "run_times": {"this_property": ["Our DFT code, r²SCAN single point with Bader charges (18 atoms, 432 k-points): 35 s on 16 vCPUs (Intel Xeon)."]}}